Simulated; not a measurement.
{"formula": "CuInO2", "space_group": "R-3m", "property": "the optical frequencies, with the atoms that move in each", "method": {"name": "lattice dynamics at Γ, starting from the crystal as relaxed in revPBE+D3", "program": "our DFT code", "run_in": "revPBE+D3", "as_run": ["Our DFT code calculated the vibrations at Γ by perturbation theory in revPBE+D3, for the relaxed crystal."], "in_general": "The harmonic frequencies at the zone centre of the primitive cell are calculated in the ground state's own method and magnetic order, for a metal or an insulator. They leave out the longitudinal shift, anharmonicity and the rest of the zone, so they can't show that a crystal is stable. Against 15 or more crystals' measurements, r²SCAN's and HSE06's highest frequency was typically 2 or 3% off, more if soft. Our DFT code gives the force constants, or VASP the forces on displaced atoms, from which our own scripts take them. The scripts impose the crystal's symmetry and the acoustic sum rule, and find the modes."}, "notes": ["Our DFT code calculated the vibrations at Γ by perturbation theory in revPBE+D3, for the relaxed crystal."], "values": {"lowest_optical_vibration_at_Γ_in_cm⁻¹": 119, "highest_vibration_at_Γ_without_the_longitudinal_shift_in_cm⁻¹": 644}, "structure": {"cell": {"a": 3.312, "c": 17.537}, "sites": [["Cu", "3a", 0, 0, 0], ["In", "3b", 0, 0, 0.5], ["O", "6c", 0, 0, 0.1052]], "relaxed_in": "revPBE+D3", "starting_structure": "a measured one from the Crystallography Open Database"}, "notes_on_the_results": {"notes": ["Optical vibrations at Γ in cm⁻¹, each with the element that has the largest share of its kinetic energy: 119 (×2, 68% Cu), 267 (48% Cu), 332 (×2, 100% O), 365 (×2, 83% O), 598 (77% O), 644 (100% O). In a polar crystal these are the transverse frequencies.", "Each element's frequency in cm⁻¹, if one of its atoms moved in every primitive cell, all in step, with the other atoms held, as a root mean square over sites and directions: Cu 212, In 169 and O 435. That leaves out the forces between an atom and its own copies, the nearest 3.3 Å away, so an atom that moved alone could be far faster. The root mean square of all the frequencies at Γ, with the three acoustic ones as zero, is 336 cm⁻¹."]}, "run_times": {"this_calculation": ["Our DFT code, revPBE+D3 DFPT Γ-point phonons with their ground state (4 atoms, 864 k-points): 20 s on 16 vCPUs (AMD EPYC)."]}}